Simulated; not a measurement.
{"formula": "Dy12Mn5C15", "space_group": "P-62m", "property": "electric field gradients and quadrupole couplings", "method": {"name": "r²SCAN", "program": "our DFT code", "known_error": "In our tests on 74 crystals, none a known magnet or with a U, 83 quadrupole couplings lay typically 10% from the measured ones, but small ones can be far off, and in four salts with nearly degenerate d orbitals Fe's Mössbauer splittings were mostly 1.6 to 3 times too large."}, "notes": ["The gradients are for atoms at rest. Vzz is the tensor's principal value of largest size. A coupling is the size of eQVzz/h, for the isotope's tabulated quadrupole moment Q (Stone, IAEA, INDC(NDS)-0833, 2021). A site's number counts its element's sites in the structure's order.", "The gradients are those of the magnetic state, whose order, uneven filling of the orbitals or slight distortion can give a site a gradient or an asymmetry that the structure's symmetry forbids. Where it makes a site's atoms differ, the largest is given. An NQR line leaves out the hyperfine field of that order, which would split it.", "In our tests on five metals of lanthanides with 4f in the core, each relaxed in both codes, our DFT code's and VASP's gradients at atoms other than the lanthanide and Pt differed by up to a quarter, and small ones and their asymmetries by more.", "Any hyperfine field from the 4f moments of Dy is left out.", "The remaining notes are on the crystal's structure and ground state.", "Dy is calculated as trivalent, with its 4f electrons held in the core, so their moment and levels are left out. Its PAW file is pslibrary's, regenerated with an added f projector that was set by agreement with VASP.", "r²SCAN can give a metal moments that are too large, or that the real one lacks, and can choose the wrong order."], "values": {"sites": {"Dy1": {"Vzz_1e21_V_per_m2": null}, "Dy2": {"Vzz_1e21_V_per_m2": null}, "Dy3": {"Vzz_1e21_V_per_m2": null}, "Mn1": {"Vzz_1e21_V_per_m2": 8.24, "asymmetry": 0.0, "Vzz_axis": "along c", "isotope": "55Mn", "quadrupole_coupling_size_MHz": 65.8, "highest_NQR_line_MHz": 19.7}, "Mn2": {"Vzz_1e21_V_per_m2": 9.71, "asymmetry": 0.48, "Vzz_axis": "along c", "isotope": "55Mn", "quadrupole_coupling_size_MHz": 77.4, "highest_NQR_line_MHz": 22.3}, "C1": {"Vzz_1e21_V_per_m2": 1.21, "asymmetry": 0.32}, "C2": {"Vzz_1e21_V_per_m2": -2.69, "asymmetry": 0.44}, "C3": {"Vzz_1e21_V_per_m2": -4.01, "asymmetry": 0.47}, "C4": {"Vzz_1e21_V_per_m2": -2.28, "asymmetry": 0.69}}}, "structure": {"cell": {"a": 10.454, "c": 5.054}, "sites": [["Dy", "3f", 0.2069, 0, 0], ["Dy", "3f", 0.5716, 0, 0], ["Dy", "6k", 0.1858, 0.4557, 0.5], ["Mn", "2c", "1/3", "2/3", 0], ["Mn", "3g", 0.8461, 0, 0.5], ["C", "3g", 0.2057, 0, 0.5], ["C", "3g", 0.5445, 0, 0.5], ["C", "3g", 0.6728, 0, 0.5], ["C", "6j", 0.1967, 0.4778, 0]], "relaxed_in": "r²SCAN", "starting_structure": "a calculated one from the Materials Project"}, "ground_state": {"method": "r²SCAN", "program": "our DFT code", "energy_above_hull_meV_per_atom": 0, "magnetic_order_without_4f_moments": "ferrimagnetic"}, "notes_on_the_results": {"notes": ["In 10²¹ V/m², Vzz comes out as −20.9 (asymmetry 0.22) at Dy1, +9.83 (asymmetry 0.23) at Dy2 and +13.4 (asymmetry 0.11) at Dy3. That isn't given as a value, since the 4f electrons are frozen as a round shell, which leaves out their own gradient.", "By Löwdin's projections, Mn1's d orbitals hold 5.72 electrons, and dxy + dx²−y² − (dxz + dyz)/2 − dz² is −0.28, with z along the axis of Vzz; Mn2's d orbitals hold 5.72 electrons, and dxy + dx²−y² − (dxz + dyz)/2 − dz² is −0.24, with z along the axis of Vzz. These counts move charge from anions to cations, so they compare only between sites with like neighbours, and to about 0.03 electron. A positive imbalance makes Vzz more positive, but uneven p orbitals, which aren't counted, often outweigh it.", "At C1, C2, C3 and C4, a coarser mesh of k-points may change the gradient by up to a quarter, or by 0.04 × 10²¹ V/m² where it is small."]}, "run_times": {"this_property": ["Our DFT code, r²SCAN single point with electric field gradients, 2 runs (32 atoms, spin-polarised): 1.9 min (128 k-points) and 2.4 min (250 k-points) on 16 vCPUs (AMD EPYC).", "Our DFT code, r²SCAN single point (32 atoms, 250 k-points, spin-polarised): 3.0 min on 16 vCPUs (AMD EPYC).", "Together these used 2.0 vCPU-hours."]}}